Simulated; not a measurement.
{"formula": "ZnBe2Se3", "space_group": "Cc", "property": "core-level shift in X-ray photoemission", "of": {"line": "Se 3d", "reference": "2H-NbSe₂, in space group 194"}, "method": {"name": "r²SCAN without spin–orbit coupling, with a core electron taken out of one atom in a supercell of 36 atoms, and the valence electrons relaxed (ΔSCF). Our own script subtracts the reference crystal's result", "program": "VASP 6.6.1, with our DFT code and pydefect 0.10.1 for a charged supercell's images", "known_error": "In our tests on 31 lines of mostly covalent crystals with a gap and no oxygen or halogen, it missed the measured shifts by 0.3 eV on average, usually too high, and by about 0.9 in diamond, AlN and ZnS, while in ionic oxides most shifts were about 1 eV too high."}, "notes": ["The hole leaves the supercell charged. The screening part includes a correction of +0.40 eV for its periodic images, with the electrons' permittivity of 5.8 to 5.9 that our DFT code gives in r²SCAN.", "Counted from the valence band's top, as the known error's measurements of such crystals are too, a shift tells as much of that top as of the atom's charge. Counted from the Fermi level, as most spectra are, the line would lie higher by up to that top's real distance from the conduction band. The top is r²SCAN's, whose error differs between kinds of state, so a small shift between two crystals with unlike tops may be the functional's.", "The sites of Se are numbered as the structure lists them, and a value without a site is the mean over its atoms.", "A positive shift is a higher binding energy than the reference's. The initial-state part is from the level's depth in the ground state, and the screening part is positive where the hole is screened less well than in the reference. Satellites, vibrations and surfaces are left out.", "The level's depth is from the crystal's own cell, and the screening part from two runs of the supercell with the same settings, with the hole and without. There the hole's atom is a species of its own, and the others may have softer PAW files.", "The reference was calculated at its measured structure.", "The remaining notes are on the crystal's structure and ground state.", "The gap in r²SCAN is typically 20 to 30% too narrow, by our tests."], "structure": {"cell": {"a": 6.517, "b": 11.322, "c": 6.505, "beta": 109.1}, "sites": [["Zn", "4a", 0, 0.0863, 0], ["Be", "4a", -0.0002, 0.4167, 0.0014], ["Be", "4a", 0.002, 0.2543, 0.502], ["Se", "4a", 0.1047, 0.4183, 0.3682], ["Se", "4a", 0.1349, 0.2621, 0.8701], ["Se", "4a", 0.1394, 0.0951, 0.3934]], "relaxed_in": "r²SCAN", "starting_structure": "a calculated one from the Alexandria database"}, "values": {"binding_energy_from_the_valence_band_top_eV": 53.54, "binding_energy_shift_eV": 0.44, "initial_state_part_eV": -0.58, "screening_part_eV": 1.02, "binding_energy_from_the_valence_band_top_by_site_eV": {"Se1": 53.57, "Se2": 53.57, "Se3": 53.48}, "binding_energy_shift_by_site_eV": {"Se1": 0.47, "Se2": 0.47, "Se3": 0.38}, "initial_state_part_by_site_eV": {"Se1": -0.57, "Se2": -0.57, "Se3": -0.61}, "screening_part_by_site_eV": {"Se1": 1.04, "Se2": 1.04, "Se3": 0.99}, "counted_from": "the valence band's top", "reference_counted_from": "the Fermi level"}, "ground_state": {"method": "r²SCAN", "program": "our DFT code", "energy_above_hull_meV_per_atom": 14, "magnetic_order": "none"}, "run_times": {"this_property": ["Our DFT code, r²SCAN DFPT permittivity and Born charges with their ground state (12 atoms, 36 k-points, further k-points of its own for the field's response): 27 s on 16 vCPUs (AMD EPYC).", "pydefect, image-charge correction: 2 s on 4 vCPUs (AMD EPYC).", "Its runs, timed or not, include those on its reference."]}}